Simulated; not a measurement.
{"formula": "Mn2CoAl3", "space_group": "P4/mmm", "property": "orbital make-up of the electronic states", "method": {"name": "r²SCAN, with Löwdin's projections of the states", "program": "our DFT code", "known_error": "In our tests on 61 crystals, our DFT code and VASP agreed within 0.05 eV on a centre and 1 point on a share nine times in ten, but another choice of orbitals often changes a share by 10 to 60% of itself, and typically moves a centre by 0.1 eV, or by 0.3 for an early metal's d and 0.7 for a metal's p."}, "notes": ["Our DFT code projects the states on free atoms' orbitals, made orthogonal by Löwdin's method, and our own script averages over energy, so counts and shares are approximate.", "A shell's centre is the mean energy of the middle 80% of its filled states, over all its element's atoms, and its marks are the means around their 10% and 90% points. Its count includes its share of the bonds, so a formally empty shell has one too.", "Energies are from the Fermi level, and states are counted down to −12 eV, or −17 for Al 3p. A shell may have gaps between its marks, so its centre is a mean and needn't be a level. Weight in a distant band can pull a mark far out, and the centre too.", "Densities of states are of both spins, and are converged to about 5%, except beside narrow peaks and in dips. Those at the Fermi level are averaged over about 0.1 eV, so beside a steep edge they take in its tail.", "The rest of the states lies in shells that aren't named, such as most elements' outer s, or in no orbital, as between the atoms. Most metals' empty p shells aren't projected on, so their neighbours' counts and shares take in part of that weight.", "The remaining notes are on the crystal's structure and ground state.", "r²SCAN puts the magnetic metals Cr, Fe and Co too low in energy beside many of their compounds, so one that has been made can seem unstable, most of all where that element is among its competing phases.", "r²SCAN can give a metal moments that are too large, or that the real one lacks, and can choose the wrong order.", "r²SCAN's large moments on Mn made several metals' volumes over 5% too large in our tests."], "structure": {"cell": {"a": 2.798, "c": 9.961}, "sites": [["Mn", "2g", 0, 0, 0.3206], ["Co", "1a", 0, 0, 0], ["Al", "1d", 0.5, 0.5, 0.5], ["Al", "2h", 0.5, 0.5, 0.1431]], "relaxed_in": "r²SCAN", "starting_structure": "a calculated one from the Alexandria database"}, "values": {"filled_shells": {"Mn 3d": {"electrons_per_atom": 5.8, "centre_eV": -2.34, "lower_mark_eV": -4.2, "upper_mark_eV": -0.7}, "Co 3d": {"electrons_per_atom": 8.1, "centre_eV": -1.9, "lower_mark_eV": -3.9, "upper_mark_eV": -0.8}, "Al 3p": {"electrons_per_atom": 2.4, "centre_eV": -3.94, "lower_mark_eV": -7.8, "upper_mark_eV": -1.0}}, "states_at_the_fermi_level_per_eV_per_atom": 0.36, "mean_states_per_eV_per_atom_in_ranges_from_the_fermi_level": {"−1.5 to 0 eV": 0.85, "−0.3 to 0 eV": 0.34, "0 to 0.3 eV": 0.42, "0 to 1.5 eV": 0.43}, "shares_at_the_fermi_level_percent": {"Mn 3d": 49, "Al 3p": 22, "Co 3d": 20, "the rest": 9}, "states_at_the_fermi_level_per_eV_per_atom_of_its_element": {"Mn 3d": 0.54, "Co 3d": 0.45, "Al 3p": 0.16}}, "ground_state": {"method": "r²SCAN", "program": "our DFT code", "energy_above_hull_meV_per_atom": 14, "magnetic_order": "antiferromagnetic"}, "notes_on_the_results": {"notes": ["Within 1.5 eV of the Fermi level the density of states, per eV and atom and averaged over about 0.1 eV, is highest (1.30) at −1.45 eV. Within 1.5 eV of the Fermi level it is lowest (0.32) at −0.10 eV."]}, "run_times": {"this_property": ["Our DFT code, r²SCAN single point with density of states (12 atoms, 507 k-points, 2,116-point k-mesh for the density of states, spin-polarised): 18 s on 16 vCPUs (AMD EPYC)."]}}